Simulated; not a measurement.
{"formula": "Sc4MgCu", "space_group": "P4/mmm", "property": "optical response and colour of a metal", "method": {"name": "r²SCAN", "program": "dft", "known_error": "In our tests on 21 metals, its reflectance near 633 nm missed the measured one by 4 percentage points in the median, but by 19 to 28 in copper, TiN and AuAl₂, and in an earlier test by 38 in VN."}, "notes": ["The spectrum is that of independent particles, without local fields or spin–orbit coupling. The free electrons' damping isn't calculated, but taken as 0.1 eV. The transitions between bands are smeared by 0.1 eV, and their lifetimes, which would smooth peaks and dips, are left out.", "A reflectance is a flat surface's at normal incidence, and the colour is that of its mirror reflection in daylight. They and ε are means over polarisations. The film is free-standing and has that mean ε, and the sunlight is AM1.5G. The sphere is far smaller than the wavelength, and a value for a range is a mean over photon energy.", "These are the figures of the magnetic order that is given, and can change much with that order. The plasma energy and colour can be far off if the moments are false.", "The lowest plasmon is taken as the first energy at which ε₁ rises through zero with an ε₂ under 2, or under 5 if that zero is sharp. The strongest peak of energy loss can lie far higher. Over 8 eV ε₁ often grazes zero, so the plasmon can be many eV wide, and another zero could have counted. Its energy hasn't been tested against measurement.", "The remaining notes are on the crystal's structure and ground state.", "r²SCAN can give a metal moments that are too large, or that the real one lacks, and can choose the wrong order."], "caution": "The crystal's structure or ground state is in some doubt; see the notes after the results.", "structure": {"cell": {"a": 3.281, "c": 12.186}, "sites": [["Sc", "2g", 0, 0, 0.3685], ["Sc", "2h", 0.5, 0.5, 0.1824], ["Mg", "1a", 0, 0, 0], ["Cu", "1d", 0.5, 0.5, 0.5]], "relaxed_in": "r²SCAN", "starting_structure": "a calculated one from the Alexandria database"}, "values": {"unscreened_plasma_energy_of_free_electrons_eV": 3.05, "least_unscreened_plasma_energy_over_polarisations_eV": 2.36, "polarisation_of_plasmon_and_onset": "across c", "lowest_plasmon_eV": 12.62, "interband_onset_eV": null, "reflectance_percent": {"450 nm": 49, "550 nm": 54, "633 nm": 52, "650 nm": 51}, "permittivity_at_633_nm": {"ε1": -1.3, "ε2": 16}, "interband_ε2": {"0.5 eV": 72, "0.75 eV": 45, "1 eV": 28, "1.25 eV": 23, "1.5 eV": 18, "2 eV": 16, "3 eV": 8.8, "5 eV": 5.3}, "plasmonic_quality_−ε1/ε2_at_633_nm": 0.08, "colour_CIELAB": {"L*": 78, "a*": -4, "b*": 4, "C*": 5}, "sunlight_absorbed_by_an_opaque_piece_percent": 42, "daylight_through_a_10_nm_film_percent": 29, "width_of_hyperbolic_range_eV": 0.0, "absorption_of_a_small_sphere_in_water_um2_per_um3": {"400 to 700 nm": 23, "700 to 1350 nm": 7.1}, "mean_interband_ε2_from_800_to_2500_nm": 34}, "ground_state": {"method": "r²SCAN", "program": "dft", "energy_above_hull_meV_per_atom": 37, "magnetic_order": "ferromagnetic", "kind_of_order_is_decided_in_this_method": false}, "notes_on_the_results": {"notes": ["The free electrons' plasma energy is 3.05 eV (3.3 across c and 2.4 along c). The plasmon is given for light polarised across c, where the crystal conducts best. That polarisation's ε₁ first rises through zero at 4.72 eV, but with an ε₂ of 5.2 that is too damped to count as a plasmon. The lowest zero that is sharp, or has little loss, is the plasmon at 12.62 eV.", "Up to 8 eV, the mean ε₂ of the transitions between bands has a local peak of 6.8 at 5.5 eV. For light polarised across c, the ε₂ of the transitions between bands is already over 1 at 0.3 eV, the lowest energy that is looked at, so no onset is given. A clear window, in which it stays under 1 just above the plasmon, is looked for only where the plasmon lies under 5 eV.", "The absorption of a small sphere of it in water has no strong, clear peak between 0.5 and 5 eV, but rises to 68 μm² per μm³ by 5 eV. The sphere's plasmon needs ε₁ near −3.5 and a small ε₂.", "From 4.73 eV to 5.39 eV, ε₁ is negative for one polarisation and positive for another, and that is the widest of several such stretches. But to count as hyperbolic it has to be larger in size than ε₂ in both, and no such range is 0.05 eV wide. Within that stretch it comes nearest at 5.16 eV, where ε is 1.3 + 6.1i across c and −0.83 + 5.2i along c.", "The remaining notes are on the crystal's structure and ground state.", "The magnetic order is undecided, since the lowest states are too close to rank with confidence."]}, "run_times": {"this_property": ["r²SCAN single point with independent-particle optics (6 atoms, 676 k-points, 338-point k-mesh for the optics, 97 bands, k·p interpolation between the k-points, spin-polarised): 2.4 min on 4 vCPUs (Intel Xeon)."]}}